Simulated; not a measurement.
{"formula": "ScAgGe2", "space_group": "P4/mmm", "property": "plasma frequency and Fermi velocity", "method": {"name": "r²SCAN", "program": "The DFT code and BoltzTraP2 26.3.1", "known_error": "In our tests on 28 metals, its plasma frequencies missed the measured ones by 13% in the median and were mostly too high, most of all in the magnets Fe and FeSn, at 1.7 and 2.6 times the measured."}, "notes": ["BoltzTraP2 interpolated the bands from 1704 irreducible k-points. The sums over the Fermi surface are at 300 K, without spin–orbit coupling. The plasma frequency is Drude's, unscreened. All electrons are taken to have one mean free path λ, which isn't calculated. Correlations that make electrons heavier are left out."], "structure": {"cell": {"a": 4.267, "c": 3.92}, "sites": [["Sc", "1a", 0, 0, 0], ["Ag", "1c", 0.5, 0.5, 0], ["Ge", "2e", 0, 0.5, 0.5]], "relaxed_in": "r²SCAN", "starting_structure": "a calculated one from the Alexandria database"}, "values": {"plasma_frequency_eV": 6.2, "rms_fermi_velocity_1e5_m_per_s": 7.83, "resistivity_times_mean_free_path_1e-16_ohm_m2": 10.6, "lowest_plasma_frequency_eV": 6.04, "highest_plasma_frequency_eV": 6.5, "resistivity_times_mean_free_path_along_best_axis_1e-16_ohm_m2": 9.18, "resistivity_times_mean_free_path_along_worst_axis_1e-16_ohm_m2": 11.6}, "ground_state": {"method": "r²SCAN", "program": "dft", "energy_above_hull_meV_per_atom": 142, "magnetic_order": "none"}, "notes_on_the_results": {"notes": ["The plasma frequency is 6.04 eV in the ab plane and 6.50 along c, with a root mean square of 6.20. On their own k-mesh, these sums have 0.43 states per eV and atom at the Fermi level.", "The resistivity times λ is 11.6 × 10⁻¹⁶ Ω m² in the ab plane and 9.18 along c, with a harmonic mean of 10.6."]}, "run_times": {"this_property": ["r²SCAN single point with band energies, 6 runs (4 atoms, 588 k-points): from 8 s (bands at 105 k-points) to 12 s (bands at 648 k-points) on 4 vCPUs (AMD EPYC), summing to 59 s.", "r²SCAN single point with band energies (4 atoms, 588 k-points, bands at 1,704 k-points): 9 s on 16 vCPUs (AMD EPYC).", "BoltzTraP2, band interpolation and Boltzmann transport, 4 runs (4 atoms, 4 bands): from 9 s (105 irreducible k-points) to 30 s (1,704 irreducible k-points) on 4 vCPUs (AMD EPYC), summing to 62 s.", "Together these used 10 vCPU-minutes."]}}